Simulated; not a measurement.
{"formula": "SrO", "space_group": "Pm-3m", "property": "relaxed structure and formation energy", "method": {"name": "r²SCAN", "program": "dft", "known_error": "On oxides and halides in our tests, it missed measured formation enthalpies by 0.07 eV per atom and volumes by 1% on average. Its competing phases and elements may have used any of our builds. Put on one zero, their energies agreed within 0.13 meV per atom in nine of ten, but about one magnetic run in fifty ended in another state."}, "notes": ["A learned potential took the relaxation's first steps, and DFT finished it. No distortion of lower symmetry was looked for, except any that an order of spins or orbitals brings, so the crystal may be unstable against one.", "The hull is built from a list of measured and predicted phases of these elements, in the same method. Most of those were relaxed by a learned potential and then loosely by DFT, which in a few left the potential's cell as it was.", "The formation energy is relative to fcc Sr (ferromagnetic in r²SCAN, unlike the real metal; the moments lower that metal by about 8 meV per Sr atom) and O₂ molecules.", "The gap in r²SCAN is typically 20 to 30% too narrow, by our tests."], "structure": {"cell": {"a": 3.103}, "sites": [["Sr", "1a", 0, 0, 0], ["O", "1b", 0.5, 0.5, 0.5]], "relaxed_in": "r²SCAN", "before_relaxation": {"source": "a calculated one from the Open Quantum Materials Database", "space_group": "Pm-3m", "cell": {"a": 3.101}, "sites": [["Sr", "1a", 0, 0, 0], ["O", "1b", 0.5, 0.5, 0.5]]}}, "values": {"formation_energy_eV_per_atom": -2.595, "energy_above_hull_meV_per_atom": 381, "cohesive_energy_eV_per_atom": 4.91, "band_gap_eV": 3.31, "gap_is_direct": false, "least_direct_gap_eV": 3.35, "density_g_per_cm3": 5.76, "volume_Å3_per_atom": 14.94, "magnetic_order": "none", "dimensions_of_bonding": 3, "is_polar": false, "nearest_neighbours_Å": {"Sr–O": 2.69}, "neighbours": {"Sr": "8 O at 2.69 Å [SrO₈ cube]", "O": "8 Sr at 2.69 Å"}, "shortest_distances_of_other_pairs_Å": {"Sr–Sr": 3.1}, "lowest_mixture_of_other_formulas": [{"formula": "Sr3O2(O2)", "space_group": "Pnma", "share_of_atoms": 0.875, "formation_energy_eV_per_atom": -2.452, "structure_is_by_analogy": true}, {"formula": "Sr", "share_of_atoms": 0.125}], "energy_above_that_mixture_meV_per_atom": -449}, "measured": ["Measured on SrO (Fm-3m): band gap 6.0 eV.", "Measured on SrO (Fm-3m): band gap 5.8 eV.", "Measured on SrO (cubic, Fm-3m): cohesive energy 5.2008 eV per atom (0 K).", "Measured on SrO (Fm-3m): cohesive energy 240 kcal/mol.", "Measured on SrO (Fm-3m): cohesive energy 5.2 eV per atom (atomization enthalpy at 298 K, from measured heats, thermochemical cycle).", "Measured on SrO (Fm-3m): density 4.9 g/cm³.", "Measured on SrO (Fm-3m): density 5.009 g/cm³ (298 K).", "Measured on SrO (Fm-3m): density 5.04 g/cm³.", "Measured on SrO (Fm-3m): formation enthalpy -592 kJ/mol (298 K, Kubaschewski thermochemical tables).", "Measured on SrO (Fm-3m): formation enthalpy -592 kJ/mol, or -3.068 eV/atom (298 K, Kubaschewski thermochemical tables).", "Measured on SrO (NaCl structure, Fm-3m): smallest direct gap 5.79 eV (2 K, at X).", "Measured on SrO (Fm-3m): smallest direct gap 5.79 eV (at X, at an unstated temperature, by optical measurements, on a single crystal).", "Measured on SrO (NaCl type, Fm-3m): smallest direct gap 5.79 eV (single crystal, 2 K, direct gap at X point).", "Measured on SrO (Fm-3m): volume 17.18 Å³/atom (diffraction).", "Measured on SrO (Fm-3m): volume 17.01 Å³/atom (diffraction)."], "notes_on_the_results": {"notes": ["Through its 8 O, Sr shares faces with 6 Sr, edges with 12 Sr, and corners with 8 Sr.", "The crystal lies 381 meV per atom above another structure of this formula, a measured one (COD 7200689) in space group Fm-3m. That structure has a formation energy of −2.976 eV per atom and 17.2 Å³ per atom, and is listed with 2 atoms in its primitive cell. On its own mesh of k-points, that structure's gap is 3.8 eV in r²SCAN.", "No moments survive from a start with parallel spins.", "The band gap is indirect, from M to Γ. The least direct gap lies at Γ."]}, "run_times": {"relaxation_and_ground_state": ["r²SCAN single point, 2 runs (2 atoms): 4 s (1,372 k-points) and 5 s (500 k-points, spin-polarised) on 4 vCPUs (AMD EPYC).", "r²SCAN relaxation (2 atoms, 500 k-points, 5 steps): 4 s on 4 vCPUs (Intel Xeon).", "r²SCAN single point with band energies, 2 runs (2 atoms, 500 k-points): 4 s (bands at 20 k-points) and 5 s (bands at 100 k-points) on 4 vCPUs (AMD EPYC).", "Together these used 88 vCPU-seconds."]}}